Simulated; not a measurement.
{"formula": "LiMn5CoP4", "space_group": "Amm2", "property": "relaxed structure and formation energy", "method": {"name": "r²SCAN", "program": "dft", "known_error": "On magnetic metals in our tests, it missed measured formation enthalpies by 0.08 eV per atom and volumes by 2% on average. Its competing phases and elements may have used any of our builds. Put on one zero, their energies agreed within 0.13 meV per atom in nine of ten, but about one magnetic run in fifty ended in another state."}, "notes": ["A learned potential took the relaxation's first steps, and DFT finished it. No distortion of lower symmetry was looked for, except any that an order of spins or orbitals brings, so the crystal may be unstable against one.", "The hull is built from a list of measured and predicted phases of these elements, in the same method. Most of those were relaxed by a learned potential and then loosely by DFT, which in a few left the potential's cell as it was.", "In our tests the cohesive energies of 22 transition metals missed by 0.4 eV per atom on average, and a compound carries its elements' errors in proportion.", "The states at the Fermi level are averaged over about 0.1 eV.", "A label such as Mn1 counts that element's sites, in the structure's order.", "Our list of phases has no other structure of this formula, so none was compared.", "r²SCAN puts the magnetic metals Cr, Fe and Co too low in energy beside many of their compounds, so one that has been made can seem unstable, most of all where that element is among its competing phases. In our tests, the formation energies of CoSb, Co₂P, Zr₂Co, HfCo₂, FeGe, FeSi and Cr₃Si lay about 0.1 to 0.2 eV per atom above measured ones, but those of Pt's alloys with Cr or Fe (CrPt₃, FePt, FePt₃ and Fe₃Pt) lay about as far below.", "r²SCAN can give a metal moments that are too large, or that the real one lacks, and can choose the wrong order."], "caution": "Some of these results are doubtful; see the notes after them.", "structure": {"cell": {"a": 3.375, "b": 6.836, "c": 11.792}, "sites": [["Li", "2a", 0, 0, 0], ["Mn", "2a", 0, 0, 0.4696], ["Mn", "4d", 0, 0.1951, 0.271], ["Mn", "4e", 0.5, 0.1923, 0.6043], ["Co", "2b", 0.5, 0, 0.8032], ["P", "2a", 0, 0, 0.6788], ["P", "2b", 0.5, 0, 0.1777], ["P", "4e", 0.5, 0.2414, 0.4138]], "relaxed_in": "r²SCAN", "before_relaxation": {"source": "a calculated one from the Open Quantum Materials Database", "space_group": "Amm2", "cell": {"a": 3.295, "b": 6.788, "c": 11.649}, "sites": [["Li", "2a", 0, 0, 0], ["Mn", "2a", 0, 0, 0.4645], ["Mn", "4d", 0, 0.1903, 0.268], ["Mn", "4e", 0.5, 0.1945, 0.6024], ["Co", "2b", 0.5, 0, 0.8022], ["P", "2a", 0, 0, 0.673], ["P", "2b", 0.5, 0, 0.1763], ["P", "4e", 0.5, 0.2359, 0.4116]]}}, "values": {"formation_energy_eV_per_atom": -0.576, "energy_above_hull_meV_per_atom": 62, "cohesive_energy_eV_per_atom": 3.85, "band_gap_eV": 0.0, "states_at_fermi_level_per_eV_per_atom": 0.37, "unenhanced_sommerfeld_coefficient_mJ_per_K2_per_mol_of_atoms": 0.88, "density_g_per_cm3": 5.67, "volume_Å3_per_atom": 12.37, "magnetic_order": "ferrimagnetic", "kind_of_order_is_decided_in_this_method": false, "net_moment_μB_per_formula_unit": 11.89, "dimensions_of_bonding": 3, "is_polar": true, "nearest_neighbours_Å": {"Co–P": 2.2, "Mn–P": 2.27, "Li–P": 2.65}, "neighbours": {"Li": "6 P (4 at 2.65 and 2 at 2.69 Å) [LiP₆ trigonal prism]", "Mn1": "5 P (4 at 2.45 and 1 at 2.47 Å) and 6 Mn (4 at 2.66 and 2 at 2.70 Å)", "Mn2": "5 P (1 at 2.35, 2 at 2.41 and 2 at 2.42 Å), 4 Mn (1 at 2.67 and 3 at 2.70 Å) and 2 Co at 2.71 Å", "Mn3": "4 P (2 at 2.27 and 2 at 2.31 Å), 5 Mn (1 at 2.63, 2 at 2.66 and 2 at 2.70 Å) and 1 Co at 2.69 Å [MnP₄ tetrahedron, angles 94 to 117°]", "Co": "4 P (2 at 2.20 and 2 at 2.24 Å) and 6 Mn (2 at 2.69 and 4 at 2.71 Å) [CoP₄ tetrahedron, angles 98 to 113°]", "P1": "2 Co at 2.24 Å and 7 Mn (4 at 2.31, 2 at 2.35 and 1 at 2.47 Å)", "P2": "6 Mn (2 at 2.27 and 4 at 2.42 Å) and 2 Li at 2.69 Å", "P3": "1 Co at 2.20 Å, 5 Mn (1 at 2.27, 2 at 2.41 and 2 at 2.45 Å) and 2 Li at 2.65 Å"}, "shortest_distances_of_other_pairs_Å": {"Li–Co": 2.87, "Li–Mn": 2.96, "Li–Li": 3.38, "Co–Co": 3.38}, "lowest_mixture_of_other_formulas": [{"formula": "Mn2P", "space_group": "Pnma", "share_of_atoms": 0.273, "formation_energy_eV_per_atom": -0.553, "structure_is_by_analogy": true}, {"formula": "MnCoP", "space_group": "Pnma", "share_of_atoms": 0.273, "formation_energy_eV_per_atom": -0.642, "structure_is_from": "the Materials Project"}, {"formula": "LiMnP", "space_group": "P4/nmm", "share_of_atoms": 0.273, "formation_energy_eV_per_atom": -0.771, "structure_is_from": "the Materials Project"}, {"formula": "MnP", "space_group": "Pnma", "share_of_atoms": 0.182, "formation_energy_eV_per_atom": -0.558, "structure_is_from": "the Materials Project"}], "energy_above_that_mixture_meV_per_atom": 62}, "notes_on_the_results": {"notes": ["Through its 6 P, Li shares faces with 2 Li, edges with 10 Mn and 2 Co, and corners with 12 Mn. Through its 5 P, Mn1 shares edges with 2 Li and 8 Mn, and corners with 4 Li, 6 Mn (Mn–P–Mn 118 to 126°) and 6 Co. Through its 5 P, Mn2 shares edges with 2 Li, 6 Mn and 2 Co, and corners with 4 Li and 12 Mn (Mn–P–Mn 118 to 133°). Through its 4 P, Mn3 shares edges with 2 Li, 5 Mn and 1 Co, and corners with 11 Mn (Mn–P–Mn 94 to 135°) and 3 Co. Through its 4 P, Co shares edges with 2 Li and 6 Mn, and corners with 12 Mn and 2 Co (Co–P–Co 98°).", "The formation energy is relative to bcc Li, antiferromagnetic δ-Mn (lower in r²SCAN than its usual form), ferromagnetic fcc Co (lower in r²SCAN than its usual form) and black P (measured enthalpies usually start from red P or else from white P, which lies higher).", "The Mn₂P in the mixture lies 18 meV per atom below a measured form, which is in space group P-62m (COD 1539073).", "The magnetic order is undecided, since the lowest states are too close to rank with confidence."]}, "run_times": {"relaxation_and_ground_state": ["The learned potential PET-OMat, first guess at the structure, which DFT may not use (11 atoms): 14 s on 4 vCPUs (AMD EPYC).", "r²SCAN single point, 3 runs: from 16 s (11 atoms, 360 k-points, light settings) to 41 s (22 atoms, 36 k-points, spin-polarised) on 4 vCPUs (Intel Xeon), summing to 95 s.", "r²SCAN single point, 32 runs (spin-polarised): from 7 s (11 atoms, 324 k-points, light settings) to 87 s (22 atoms, 216 k-points, light settings) on 16 vCPUs, summing to 18 min.", "r²SCAN relaxation, 8 runs (spin-polarised): from 20 s (11 atoms, 288 k-points, 6 steps) to 2.8 min (22 atoms, 160 k-points, 9 steps) on 16 vCPUs, summing to 10 min.", "r²SCAN single point (11 atoms, 324 k-points, spin-polarised, light settings): 2.0 min on 16 vCPUs (Intel Xeon).", "r²SCAN single point with band energies (11 atoms, 768 k-points, bands at 270 k-points, spin-polarised): 69 s on 16 vCPUs (Intel Xeon).", "Together these used 8.4 vCPU-hours."]}}